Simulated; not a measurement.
{"formula": "Ni4Au2Si7", "space_group": "C2/m", "property": "Seebeck coefficient against doping and temperature", "of": {"carriers": "electrons"}, "method": {"name": "Boltzmann equation at a constant relaxation time, on HSE06's bands with spin–orbit coupling, as our own script fitted them to its levels and r²SCAN's", "program": "The DFT code and BoltzTraP2 26.3.1", "known_error": "In our tests on five undoped semimetals at 300 K, it had the wrong sign in two, and missed the measured coefficients by 8 to 79 μV/K, while it gave another, Fe₂VAl, a false gap of about 1 eV. In later tests with the DFT code on ScAs and WSi₂, whose bands overlap by over 1 eV, it had the right signs, and missed their small coefficients by up to 7 μV/K. Our only test on a doped crystal whose bands overlap by over 0.1 eV in r²SCAN was Cu₃SbSe₄, which is really a semiconductor, and there it missed measured coefficients by up to 370 μV/K."}, "notes": ["Each mass is that of one parabolic band with as many electrons and the same conductivity or Seebeck coefficient. Those are of the electrons alone, and count the undoped crystal's own among them. The Seebeck mass is null where no such band was found.", "The values without an axis are for grains of all orientations side by side. In so low a symmetry the axes are the conductivity's principal ones, which are found anew at each doping and temperature.", "While one sign of carrier conducts, the coefficient depends on how the relaxation time changes with energy, and not on its length. The second set of values has scattering in proportion to the density of states, which in doped crystals missed measurements by more, nearly always falling short, and sometimes had the wrong sign. Among undoped semimetals it had the measured sign in CoSi, NbP, NbAs, TaAs and ScAs, but on r²SCAN's bands not in Fe₂VAl.", "Doping only moves the Fermi level in the static crystal's bands, which is crude at 10²¹ per cm³. Phonon drag and polarons are left out, and whether the crystal can be so doped or so heated isn't calculated."], "caution": "Some of these results are doubtful; see the notes after them.", "values": {"seebeck_coefficient_microvolt_per_K": null}, "structure": {"cell": {"a": 12.775, "b": 3.757, "c": 7.938, "beta": 109.98}, "sites": [["Ni", "4i", 0.1552, 0, 0.588], ["Ni", "4i", 0.4943, 0, 0.8318], ["Au", "4i", 0.3066, 0, 0.9067], ["Si", "2a", 0, 0, 0], ["Si", "4i", 0.0051, 0, 0.3353], ["Si", "4i", 0.3345, 0, 0.5755], ["Si", "4i", 0.3468, 0, 0.2421]], "relaxed_in": "r²SCAN", "starting_structure": "a calculated one from the Materials Project"}, "ground_state": {"method": "r²SCAN", "program": "dft", "energy_above_hull_meV_per_atom": 0, "magnetic_order": "none"}, "notes_on_the_results": {"notes": ["The interpolation misses further points by about 23 meV, which is more than our check allows. So the figures are only a guide, and aren't counted as this crystal's values.", "The bands are r²SCAN's, corrected by a fit to HSE06's own levels at 54 k-points. Near the edges the fit misses a point that is left out of it by about 17 meV, on average.", "The bands have an overlap of 3.19 eV, against an overlap of 2.52 eV in r²SCAN with spin–orbit coupling. A narrow gap or an overlap can change much with the method, and these results with it. HSE06 was made self-consistent on a thin k-mesh, which can widen a narrow gap by about 0.05 eV.", "Within 0.3 eV of their bottom, the conduction bands have minima at a point near k = (0.01, 0.47, −0.5) (2 valleys). Here k is in the reciprocal axes of the conventional cell. Valleys with a barrier of under 15 meV between them count as one.", "BoltzTraP2 interpolated the bands from 626 k-points that symmetry leaves distinct, and misses further points in and around the overlap by about 23 meV.", "If the real crystal has a gap, even HSE06 may leave it too narrow or closed, since the structure was relaxed without one, which can move the bonds that set it.", "The undoped crystal's own electrons and holes change the coefficient by 10 μV/K or more up to 10²¹ per cm³ at 300 K, up to 10²¹ at 600 K and up to 10²¹ at 900 K, and the second set's often at heavier doping and lower temperature too. Those values, of which some even have their sign reversed, hang on the overlap, and on giving electrons and holes the same relaxation time.", "The undoped values hang on the overlap, and the coefficient above all on the assumption that electrons and holes have the same relaxation time.", "No doping that was calculated gives the coefficient the carriers' own sign, so they have no power factor."]}, "run_times": {"this_property": ["r²SCAN+SOC single point with band energies, 12 runs (13 atoms, 288 k-points): from 27 s (bands at 12 k-points) to 51 s (bands at 82 k-points) on 16 vCPUs (AMD EPYC), summing to 8.3 min.", "Gaussian-process model of a hybrid's correction to the bands, 4 runs: 1 s each on 4 vCPUs (AMD EPYC), summing to 4 s.", "HSE06+SOC single point with band energies, 4 runs (13 atoms, 30 k-points, light settings): from 7.0 min (bands at 9 k-points) to 9.1 min (bands at 12 k-points) on 16 vCPUs (AMD EPYC), summing to 32 min.", "BoltzTraP2, band interpolation and Boltzmann transport (13 atoms, 21 bands, 626 irreducible k-points): 47 s on 4 vCPUs (AMD EPYC).", "BoltzTraP2, band interpolation and search for valleys (13 atoms, 21 bands, 626 irreducible k-points): 28 s on 4 vCPUs (AMD EPYC).", "Together these used 11 vCPU-hours."]}}